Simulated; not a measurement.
{"formula": "C12H9BrN2O", "space_group": "P-1", "property": "band gap", "method": {"name": "HSE06, without phonons or spin–orbit coupling, but for the values that name the coupling", "program": "dft", "known_error": ""}, "notes": ["HSE06's band edges were sought on its k-mesh, at points where the ground state's bands lie at or near their edges, and where its own levels pointed to a narrower gap. So a place that symmetry doesn't fix is usually taken from those bands, and is only rough.", "Coordinates of k are in the reciprocal axes of the conventional cell."], "structure": {"cell": {"a": 6.067, "b": 7.968, "c": 10.841, "alpha": 90.87, "beta": 88.45, "gamma": 78.92}, "sites": [["C", "2i", -0.0054, 0.0408, 0.2405], ["C", "2i", 0.0654, 0.9411, 0.3415], ["C", "2i", 0.0892, 0.4491, 0.3034], ["C", "2i", 0.1026, 0.4583, 0.7487], ["C", "2i", 0.1041, 0.6391, 0.0984], ["C", "2i", 0.1102, 0.7435, 0.9851], ["C", "2i", 0.1527, 0.0787, 0.1543], ["C", "2i", 0.2963, 0.4525, 0.247], ["C", "2i", 0.2926, 0.8805, 0.356], ["C", "2i", 0.3055, 0.5514, 0.1436], ["C", "2i", 0.3813, 0.0157, 0.1709], ["C", "2i", 0.4518, 0.9168, 0.2713], ["H", "2i", 0.0574, 0.0878, 0.5916], ["H", "2i", 0.0746, 0.3742, 0.3848], ["H", "2i", 0.1817, 0.9089, 0.7707], ["H", "2i", 0.2247, 0.2071, -0.0019], ["H", "2i", 0.2678, 0.4584, 0.7074], ["H", "2i", 0.3712, 0.1324, 0.7175], ["H", "2i", 0.4493, 0.377, 0.2813], ["H", "2i", 0.4632, 0.5602, 0.0976], ["H", "2i", 0.5048, 0.0492, 0.1064], ["O", "2i", 0.2887, 0.7556, 0.9331], ["N", "2i", 0.0971, 0.3664, 0.85], ["N", "2i", 0.0965, 0.1801, 0.0519], ["Br", "2i", 0.3931, 0.7435, 0.4933]], "relaxed_in": "r²SCAN+rVV10", "starting_structure": "a measured one from the Crystallography Open Database"}, "values": {"band_gap_eV": 3.53, "gap_type": "indirect, but nearly direct", "valence_top_at": "near k = (0.41, 0.25, −0.43)", "conduction_bottom_at": "zone-boundary point k = (0.5, 0.5, 0.5)", "least_direct_gap_eV": 3.56, "least_direct_gap_at": "near k = (0.47, 0.38, −0.46)", "band_gap_with_spin_orbit_eV": 3.53}, "ground_state": {"method": "r²SCAN+rVV10", "program": "dft", "energy_above_hull_meV_per_atom": 259, "band_gap_eV": 2.78, "magnetic_order": "none"}, "notes_on_the_results": {"notes": ["At their nearest, the two edges' k-points lie 0.21 Å⁻¹ apart.", "Spin–orbit coupling doesn't change the gap in r²SCAN on this structure, and so is taken not to change HSE06's.", "The remaining notes are on the crystal's structure and ground state.", "Its volume ends 7% smaller than in the measured structure from which it began. The calculation leaves out thermal and zero-point expansion."]}, "run_times": {"this_property": ["HSE06 single point with band energies (50 atoms, 24 k-points, bands at 7 k-points): 25 s on 32 vCPUs (AMD EPYC).", "r²SCAN single point, 2 runs (50 atoms): 9 s (24 k-points) and 21 s (72 k-points) on 16 vCPUs (AMD EPYC).", "r²SCAN single point with band energies, 3 runs (50 atoms, 24 k-points): from 13 s (bands at 53 k-points) to 21 s (bands at 80 k-points) on 16 vCPUs (AMD EPYC), summing to 49 s.", "r²SCAN+SOC single point with band energies (50 atoms, 24 k-points, with a search for the band edges over many further k-points): 25 s on 16 vCPUs (AMD EPYC).", "Together these used 41 vCPU-minutes.", "Of these, the runs added for a study of the band edges with spin–orbit coupling (methods run: r²SCAN, r²SCAN+SOC) used 28 vCPU-minutes.", "A calculation may also rest on runs that weren't added for it."]}}